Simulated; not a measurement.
{"formula": "BaBi3", "space_group": "Cmcm", "property": "electric field gradients and quadrupole couplings", "method": {"name": "r²SCAN+rVV10", "program": "dft", "known_error": "In our tests on 74 crystals, 83 quadrupole couplings of various elements lay typically 10% from the measured ones, and within 25% four times in five, though small ones can be far off."}, "notes": ["The gradients are for atoms at rest. Vzz is the tensor's principal value of largest size. A coupling is the size of eQVzz/h, for the isotope's tabulated quadrupole moment Q (Stone, IAEA, INDC(NDS)-0833, 2021, and for Bi arXiv:2503.19488). A site's number counts its element's sites in the structure's order. The gradients are calculated with harder PAW data than usual, which can change the gradients at elements other than Bi by about a tenth.", "Spin–orbit coupling is left out, which can move the gradients at and beside Bi. In our tests it moved some heavy elements' by next to nothing, and Bi's in Bi₂Se₃ by over half."], "caution": "Some of these results are doubtful; see the notes after them.", "structure": {"cell": {"a": 4.976, "b": 24.383, "c": 4.742}, "sites": [["Ba", "4c", 0, 0.0788, 0.25], ["Bi", "4c", 0, 0.4576, 0.25], ["Bi", "4c", 0, 0.6878, 0.25], ["Bi", "4c", 0, 0.8103, 0.25]], "relaxed_in": "r²SCAN+rVV10", "starting_structure": "a calculated one from the Alexandria database"}, "values": {"sites": {"Ba": {"Vzz_1e21_V_per_m2": -2.14, "asymmetry": 0.24, "isotope": "137Ba", "quadrupole_coupling_size_MHz": 12.2, "highest_NQR_line_MHz": 6.17}, "Bi1": {"Vzz_1e21_V_per_m2": -93.4, "asymmetry": 0.0, "Vzz_axis": "along a", "isotope": "209Bi", "quadrupole_coupling_size_MHz": 953, "highest_NQR_line_MHz": 159}, "Bi2": {"Vzz_1e21_V_per_m2": -9.08, "asymmetry": 0.82, "Vzz_axis": "along a", "isotope": "209Bi", "quadrupole_coupling_size_MHz": 92.6, "highest_NQR_line_MHz": 14.6}, "Bi3": {"Vzz_1e21_V_per_m2": 19.9, "asymmetry": 0.4, "Vzz_axis": "along a", "isotope": "209Bi", "quadrupole_coupling_size_MHz": 203, "highest_NQR_line_MHz": 33.5}}}, "ground_state": {"method": "r²SCAN+rVV10", "program": "dft", "energy_above_hull_meV_per_atom": 78, "magnetic_order": "none"}, "notes_on_the_results": {"notes": ["At Bi2, a coarser mesh of k-points changes the gradient by 5%.", "By Löwdin's projections, Bi1's p orbital along the axis of Vzz holds 1.39 electrons, and the two across it 1.00 each on average; Bi2's p orbital along the axis of Vzz holds 1.08 electrons, and the two across it 1.04 each on average; Bi3's p orbital along the axis of Vzz holds 1.04 electrons, and the two across it 1.06 each on average. These counts move charge from anions to cations, so they compare only between sites with like neighbours, and to about 0.03 electron. In our tests such counts followed large changes of a gradient, but not always those of about 10%.", "At Ba, a coarser mesh of k-points may change the gradient by up to a quarter, or by 0.04 × 10²¹ V/m² where it is small.", "Where the asymmetry is near 1, Vzz's sign and axis say little.", "The remaining notes are on the crystal's structure and ground state.", "Another structure of this formula, one built by analogy with a form of BaSb₃, in space group C2/m, lies 58 meV per atom below the crystal.", "Another structure of this formula, one from the Materials Project in space group Pm-3m, lies 30 meV per atom below the crystal."]}, "run_times": {"this_property": ["r²SCAN+rVV10 single point with electric field gradients, 2 runs (8 atoms, 800 eV cutoff): 66 s (704 k-points) and 1.8 min (1,512 k-points) on 16 vCPUs (Intel Xeon).", "r²SCAN+rVV10 single point (8 atoms, 280 k-points): 56 s on 4 vCPUs (Intel Xeon).", "Together these used 51 vCPU-minutes."]}}